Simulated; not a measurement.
{"formula": "OsS2", "space_group": "Pa-3", "property": "relaxed structure and ground state", "method": {"name": "r²SCAN0", "program": "dft", "in_general": "The crystal is relaxed with density functional theory in a plane-wave PAW code, using r²SCAN0, a hybrid of r²SCAN with a quarter of exact exchange, with spin. DFT starts from a learned potential's guess (PET-MAD or PET-OMat) where that lies near the starting structure, and from the starting structure too where the guess goes far. A few collinear magnetic orders are tried wherever a moment survives, and the relaxation keeps the starting symmetry unless such an order lowers it. All this is at 0 K, for perfectly ordered crystals, without zero-point energy, spin–orbit coupling, a Hubbard U or long-range dispersion forces. Here r²SCAN relaxes each crystal first and searches its magnetic orders. r²SCAN0 then relaxes it again on a coarser k-mesh, and its energy is corrected to the usual mesh by the change that r²SCAN shows between the two. In HSE06, where we tested it, that leaves an error of about 2 meV per atom in an insulator, and up to 20 in a metal. Where both functionals give a crystal no moments and a gap of over 0.15 eV, and r²SCAN shows that the coarser mesh displaces its structure, that is corrected in the same way.", "caveats": ["Here k is in the reciprocal axes of the conventional cell. r²SCAN0 is meant for wide gaps. In our tests, those that it put under 5 eV were 0.8 eV too wide on average."]}, "structure": {"cell": {"a": 5.599}, "sites": [["Os", "4a", 0, 0, 0], ["S", "8c", 0.3884, 0.3884, 0.3884]], "relaxed_in": "r²SCAN0", "starting_structure": "a measured one from the Crystallography Open Database", "before_relaxation": {"space_group": "Pa-3", "cell": {"a": 5.619}, "sites": [["Os", "4a", 0, 0, 0], ["S", "8c", 0.3862, 0.3862, 0.3862]]}}, "values": {"volume_Å3_per_atom": 14.63, "density_g_per_cm3": 9.63, "formation_energy_eV_per_atom": -0.63, "band_gap_eV": 2.01, "least_direct_gap_eV": 2.46, "magnetic_order": "none"}, "measured": ["Measured at an unlisted temperature: a = 5.619 Å (Stingl et al., Zeitschrift für Kristallographie, 1992; COD 9008419). The relaxed volume is 1.1% smaller. In the measured cell, the relaxed fractional coordinates put every atom within 0.03 Å of its measured place."], "notes_on_the_results": {"notes": ["Relaxed OsS₂: space group Pa-3, 12 atoms in the primitive cell, 14.63 Å³ per atom, 9.63 g/cm³", "Neighbours: Os has 6 S at 2.35 Å [OsS₆ octahedron, angles 86 to 94°]. S has 1 S at 2.17 Å and 3 Os at 2.35 Å. The shortest Os–Os distance is 3.96 Å.", "Formation energy: −0.630 eV per atom, from hcp Os (space group P6_3/mmc) and orthorhombic S₈ (space group Fddd).", "Magnetism: no moments. No lower state with moments came from a search in r²SCAN, or from a start with high spins in r²SCAN0.", "r²SCAN had relaxed the crystal to 14.94 Å³ per atom.", "Band gap (r²SCAN0): 2.01 eV, indirect, from a point near k = (0.45, 0, 0) to Γ. The least direct gap is 2.46 eV, at Γ. On this structure r²SCAN's gap is 0.50 eV, and its least direct gap is 0.74 eV. Here k is in the reciprocal axes of the conventional cell. r²SCAN0 is meant for wide gaps. In our tests, those that it put under 5 eV were 0.8 eV too wide on average."]}, "run_times": {"this_calculation": ["r²SCAN single point, 7 runs (12 atoms): from 2 s (5×5×5 k-mesh, light settings) to 13 s (54 k-points, spin-polarised) on 4 vCPUs (Intel Xeon), summing to 51 s.", "r²SCAN relaxation (12 atoms, 5×5×5 k-mesh, 4 steps): 13 s on 4 vCPUs (Intel Xeon).", "r²SCAN0 single point, 5 runs (12 atoms): from 24 s to 80 s (both of those: 54 k-points, spin-polarised) on 16 vCPUs, summing to 3.1 min.", "PBEsol+U single point (12 atoms, 3×3×3 k-mesh, spin-polarised): 5 s on 4 vCPUs (Intel Xeon).", "r²SCAN0 relaxation (12 atoms, 54 k-points, 5 steps): 1.7 min on 16 vCPUs (Intel Xeon).", "r²SCAN single point with band energies, 3 runs (12 atoms, 128 k-points): from 3 s (bands at 7 k-points) to 7 s (bands at 58 k-points) on 4 vCPUs (AMD EPYC), summing to 14 s.", "r²SCAN0 single point with band energies (12 atoms, 5×5×5 k-mesh, bands at 2 k-points): 71 s on 16 vCPUs (AMD EPYC).", "Together these used 1.7 vCPU-hours."]}}